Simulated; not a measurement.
{"title": "Ni dissolved in Au", "series": ["Guests in Au, on the host's site", "Ni in elemental metals, on the host's site"], "method": "Plane-wave PAW DFT in our DFT code, in a neutral periodic cell of the ideal crystal, of fixed size, at 0 K, with no zero-point energy or spin–orbit coupling. The learned potential PET-MAD-S 1.6 proposed starting structures, and gives none of the values. r²SCAN relaxed them with quicker settings: a 2×2×2 k-mesh, a smearing of 0.2 eV, coarser grids, larger cores for a host's late metals, and plane waves that fade out around 390 eV. r²SCAN's energies are single points at those structures, on a 6×6×6 mesh (interpolated from a coarser one) with that cutoff at 510 eV and a search for lower electronic and magnetic states, and are extrapolated from a smearing of 0.1 eV to none. PBEsol, RPBE and optB86b-vdW gave single points on the coarse mesh, with spin only where r²SCAN has moments and with those structures stretched to each one's own lattice, and take r²SCAN's correction for the mesh.", "definitions": "A solution energy is that of putting one guest atom in the crystal, and is positive where that costs energy. The guest comes from face-centred cubic Ni, whose atoms' moments, in μB, are 0.7 in r²SCAN, 0.6 in PBEsol, 0.7 in RPBE and 0.6 in optB86b-vdW. A removed host atom joins the host. A relaxation volume is by how much the defect would swell a free crystal, from the cell's pressure. The strain energy is roughly what that swelling would take off the solution energy, and hasn't been taken off. A route's highest saddle includes the making of any vacancy, and so is its activation energy in equilibrium, along its easiest direction. Routes and sites that aren't listed aren't compared, and may be lower.", "known_errors": "These solution energies haven't been checked against measurements. In metals, solutes' activation energies by vacancies were on average 6% off the measured ones, and their differences 74%. That misses our mark for the differences. In tests, a final mesh 1.6 times as dense moved 9 solution energies by 0.03 eV on average (0.9% of their size, and 0.06 eV at most). Cells of twice the size moved 15 solution energies by 0.05 eV on average (1.4% of their size, and 0.19 eV at most). VASP in our DFT code's place moved 9 solution energies by 0.01 eV on average (0.3% of their size, and 0.03 eV at most).", "host": {"name": "Au", "structure": "face-centred cubic", "space_group": "Fm-3m (225)", "r²SCAN lattice constants, Å": [4.125, 4.125, 4.125], "r²SCAN bulk modulus, GPa": 154, "supercell": "108 sites, at least 12.37 Å from their images"}, "sites": {"on the Au site": {"solution energy, eV": {"r²SCAN": 0.46, "PBEsol": 0.4, "RPBE": 0.36, "optB86b-vdW": 0.39}, "agreement": "r²SCAN, PBEsol, RPBE and optB86b-vdW put it from 0.36 to 0.46 eV, a spread of 22% of r²SCAN's value.", "in r²SCAN": {"guest's nearest atoms' distances, Å": {"Au": [2.85, 2.85, 2.85, 2.85, 2.85, 2.85, 2.86, 2.86, 2.86, 2.86, 2.86, 2.86]}, "guest's Bader charge, e": 0.49, "guest's Bader volume, Å³": 11.7, "guest's moment, μB": 0.24, "relaxation volume, Å³": -6.3, "those distances in the perfect crystal, Å": {"Au": [2.92, 2.92, 2.92, 2.92, 2.92, 2.92, 2.92, 2.92, 2.92, 2.92, 2.92, 2.92]}, "guest's distance from the site, Å": 0.0, "largest move of a host atom, Å": 0.07, "strain energy of the fixed cell, eV": 0.01, "atoms around the guest (x y z from it, Å)": "Au 0.00 2.01 2.01; Au 2.01 2.01 0.00; Au 2.01 0.00 -2.02; Au 0.00 -2.02 -2.01; Au -2.02 -2.01 0.00; Au -2.02 0.00 2.01; Au 2.02 0.00 2.02; Au 2.02 -2.02 0.00; Au -2.02 0.00 -2.02; Au 0.00 2.02 -2.02; Au -2.02 2.02 0.00; Au 0.00 -2.02 2.02"}}}, "compared": {"each route's highest saddle over the guest on its lowest site, eV": {"by vacancies": {"r²SCAN": 1.09, "PBEsol": 1.56, "RPBE": 1.02, "optB86b-vdW": 1.41}}}, "run_times": ["r²SCAN relaxation of the perfect supercell, in our DFT code (108 atoms): 112 s on 16 vCPUs (AMD EPYC).", "r²SCAN single points at the full cutoff, on the fine mesh with a search for lower electronic states, and on the coarse mesh, in our DFT code, 2 runs (108 atoms): 41 to 112 s each on one H100.", "single points in PBEsol, RPBE, optB86b-vdW, in our DFT code, 2 runs (108 atoms): 18 to 43 s each on one H100.", "relaxations of a reference crystal or molecule in each functional, in our DFT code, 4 runs (1 atoms): 7 to 22 s each on 8 vCPUs (AMD EPYC, Intel Xeon).", "a search for single sites' forms with the learned potential PET-MAD-S 1.6, which only proposes structures (108 atoms): 91 s on 4 vCPUs (Intel Xeon).", "r²SCAN relaxations of one site, in our DFT code (108 atoms): 885 s on 8 vCPUs (AMD EPYC)."]}